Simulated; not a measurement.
{"formula": "Sr2GeS4", "space_group": "Ama2", "property": "piezoelectric response", "method": {"name": "r²SCAN+rVV10, from the Berry phases and stresses of strained cells, the Born charges and the vibrations at Γ, at 0 K, with the response to a field in r²SCAN", "program": "dft", "known_error": "In our tests of r²SCAN on three crystals like wurtzite, d₃₃ was 2 to 20% from the measured one, and a soft crystal's coefficients, or those whose electrons' and atoms' parts largely cancel, can be much further off."}, "notes": ["The coefficients are the independent ones of one domain, in Voigt's notation, with x along a and y in the plane of a and b. e is for a held strain, and d for a free crystal. Both change sign in the inverted crystal.", "The remaining notes are on the crystal's structure and ground state.", "The gap in r²SCAN+rVV10 is typically 20 to 30% too narrow, by our tests."], "values": {"largest_longitudinal_e_C_per_m2": 0.55, "largest_longitudinal_d_pC_per_N": 14.8, "largest_shear_d_pC_per_N": 30.6, "size_of_hydrostatic_d_pC_per_N": 1.1, "largest_longitudinal_g_mV_m_per_N": 139, "largest_thickness_coupling_k2_percent": 4.7, "largest_shear_thickness_coupling_k2_percent": 16.5, "largest_clamped_film_e31f_C_per_m2": 0.84, "largest_harvesting_figure_GPa": 7.3, "e_C_per_m2": {"e15": -0.6, "e24": 0.17, "e31": -0.4, "e32": 0.02, "e33": 0.4}, "d_pC_per_N": {"d15": -30.6, "d24": 8.3, "d31": -11.9, "d32": 1.7, "d33": 9.0}, "elastic_constants_GPa": {"C11": 64.0, "C12": 23.2, "C13": 34.8, "C22": 58.0, "C23": 21.2, "C33": 86.3, "C44": 21.0, "C55": 19.6, "C66": 21.9}}, "structure": {"cell": {"a": 9.811, "b": 10.161, "c": 7.133}, "sites": [["Sr", "4a", 0, 0, 0], ["Sr", "4b", 0.25, 0.188, 0.4507], ["Ge", "4b", 0.25, 0.2759, 0.9655], ["S", "4b", 0.25, 0.0816, 0.8195], ["S", "4b", 0.25, 0.4284, 0.7412], ["S", "8c", 0.0642, 0.2823, 0.1432]], "relaxed_in": "r²SCAN+rVV10", "starting_structure": "a calculated one from the Open Quantum Materials Database"}, "ground_state": {"method": "r²SCAN+rVV10", "program": "dft", "energy_above_hull_meV_per_atom": 0, "magnetic_order": "none"}, "notes_on_the_results": {"notes": ["The longitudinal e is largest in size along (x, y, z) = (0.86, 0.00, 0.52), at −0.55 C/m². Of that, −0.26 comes from the electrons with the atoms held, and −0.29 from the atoms' shifts, to which the vibration at 63 cm⁻¹ (75% Sr and 18% S, by kinetic energy) gives −0.22.", "A plate's most nearly longitudinal thickness vibration has a coupling k² of up to 4.7%, with the plate's normal along (x, y, z) = (0.88, 0.00, 0.47). Along it, the static permittivity with the cell held is 10.4, and the stiffness against stretching is 69 GPa. A shear thickness vibration's k² is up to 16.5%, with the normal along a. Its motion is along (x, y, z) = (0.00, 0.00, 1.00), with an e of 0.60 C/m² in size and a stiffness at zero field of 19.6 GPa. The static permittivity along that normal is 10.5.", "In a film that its substrate holds in the plane, the transverse coefficient e₃₁,f, which is the charge on its faces for a stretch in the plane, is up to 0.84 C/m² in size, with the film's normal along (x, y, z) = (0.88, 0.00, 0.48). With that normal, e₃₁,f is +0.84 C/m² for a stretch along (x, y, z) = (−0.48, 0.00, 0.88), against +0.18 for one across that. Of the +0.84, +0.32 comes from the electrons with the atoms held, and +0.52 from the atoms' shifts, to which the vibration at 63 cm⁻¹ (75% Sr and 18% S, by kinetic energy) gives +0.34. The harvesting figure e₃₁,f²/ε is up to 7.3 GPa, with the normal along (x, y, z) = (0.87, 0.00, 0.49), where the film's relative permittivity is 10.9.", "In size, the largest longitudinal d is 14.8 pC/N, along (x, y, z) = (0.85, 0.00, 0.52). The largest voltage coefficient g of a plate with electrodes on its faces, which is d over the free crystal's permittivity, both along its normal, is 139 mV m/N, along (x, y, z) = (0.84, 0.00, 0.54). The largest shear coefficient of any cut is 30.6 pC/N in size, with the field along a, and the shear in a plane that contains the field. The hydrostatic coefficient, which is the polarisation that an equal pressure on all sides gives, is 1.1 pC/N in size. For a field along the polar axis, in whichever sense gives the larger result, the least of the three principal strain coefficients is −9.0 pC/N."]}, "run_times": {"this_property": ["r²SCAN+rVV10 finite-difference Γ-point phonons with their ground state (14 atoms, 32 k-points): 82 s on 16 vCPUs (Intel Xeon).", "r²SCAN DFPT permittivity and Born charges with their ground state (14 atoms, 32 k-points, further k-points of its own for the field's response): 24 s on 16 vCPUs (Intel Xeon).", "r²SCAN+rVV10 single point with Berry-phase polarisation, 7 runs (14 atoms, 48 k-points): 21 to 29 s each on 4 vCPUs (Intel Xeon), summing to 3.1 min.", "Together these used 41 vCPU-minutes."]}}